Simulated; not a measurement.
{"formula": "Bi12TiO20", "space_group": "I23", "property": "point defect", "of": {"defect": "Pb on Bi's site"}, "method": {"name": "r²SCAN supercell at one k-point, searched from several starting structures in PBEsol, relaxed in VASP, given its energies by single points in our DFT code, corrected for its size, and set against HSE06's band edges", "program": "VASP 6.6.1 for the supercells' structures, with our DFT code for their energies, our DFT code for the band edges and the permittivity, and pydefect 0.10.1 for the correction", "known_error": "Twenty-four acceptors' levels were 0.26 eV from measured ones on average, and mostly too deep; formation energies were 0.5 eV off for Schottky and Frenkel pairs, nearly all in halides, and a like calculation of neutral oxygen vacancies was 0.8 eV off. All those tests but the oxygen vacancies' had VASP's energies for the supercells, and not our DFT code's. The cells weren't relaxed again in our DFT code, which would usually change the energies only slightly. A capture's relaxation and emission peak are more sensitive to that."}, "notes": ["Charges from +1 to −1 were calculated, in a supercell of 66 atoms whose images lie 10.2 Å apart. There, at one mean-value k-point, away from Γ, VASP relaxed nine defect structures with PBEsol, and then, with r²SCAN, the best at each charge that the defect held. A relaxation stops, often at its first step in the second functional, once it is predicted to gain under 4 meV more in the first or 8 meV in the second, and that gain is counted. One that runs out of steps may have up to 50 meV left. The size correction (after Kumagai and Oba) uses a static permittivity of 42.", "Spin–orbit coupling is left out, and could move a level in the 6p shell of Pb by half an eV or more, though hardly one in its 6s shell.", "Only the nearest neighbours are listed, so longer bonds may be left out. In such a compound of Bi and Ti, HSE06's gap may be too wide as well as too narrow, and the levels' depths err with it. The edges' error also passes into the formation energies of charged states, and of those with a shallow or localised carrier.", "The remaining notes are on the crystal's structure and ground state.", "With spin–orbit coupling a gap in r²SCAN is usually too narrow, so it needn't be nearer the real one than the gap without."], "caution": "The crystal's structure or ground state is in some doubt; see the notes after the results.", "structure": {"cell": {"a": 10.216}, "sites": [["Bi", "24f", 0.0159, 0.1769, 0.3189], ["Ti", "2a", 0, 0, 0], ["O", "8c", 0.1932, 0.1932, 0.1932], ["O", "8c", 0.3967, 0.3967, 0.3967], ["O", "24f", 0.0125, 0.3667, 0.7479]], "relaxed_in": "r²SCAN", "starting_structure": "a calculated one from the Materials Project"}, "values": {"host_band_gap_eV": 3.53, "stable_charges": [1, -1], "transition_levels": [{"charges": "+1/-1", "above_valence_band_eV": 1.01, "below_conduction_band_eV": 2.52}], "formation_energy_with_fermi_level_at_valence_band_top_eV": {"+1": -0.02, "0": 1.16, "-1": 2.0}, "formation_energy_with_fermi_level_in_mid_gap_eV": 0.24, "growth_for_these_energies": {"favours_the_defect": "most", "chemical_potentials_from_elements_at_0_K_eV": {"Pb": -1.4, "Bi": -1.58}, "in_equilibrium_with": ["O₂ gas at 1000 K and 1 bar", "solid PbO from the Materials Project", "solid PbTiO₃ from the Materials Project"]}, "capture_of_a_carrier": {"charge_before": 0, "captures": "electron", "zero_phonon_line_eV": 2.69, "relaxation_energy_eV": 0.83, "mean_phonon_energy_meV": 49, "huang_rhys_factor": 17.1, "classical_barrier_to_nonradiative_capture_eV": 1.03, "emission_peak_if_radiative_eV": 1.85, "emission_width_at_300_K_eV": 0.55}}, "ground_state": {"method": "r²SCAN", "program": "our DFT code", "energy_above_hull_meV_per_atom": 0, "magnetic_order": "none"}, "notes_on_the_results": {"notes": ["Aligned by the mean electrostatic potential, HSE06's valence-band top lies 0.49 eV below r²SCAN's, and its conduction-band bottom 0.21 eV above r²SCAN's, whose gap is 2.83 eV with the supercell's settings. These values leave out spin–orbit coupling, which narrows the ground state's gap by 0.29 eV. Unless it is said below, a deep level stays put while those edges move, so its depth changes by that edge's shift.", "The formation energies and levels are from single points in our DFT code with r²SCAN, at the same k-point, on the structures that VASP relaxed: the perfect cell's and the defect's at charges of +1, 0 and −1, and also as the trapped hole distorts it. The elements' energies are our DFT code's too, as the chemical potentials are. The structures, the spins, the orbitals that decide which states count and the relaxation that follows a capture are VASP's. So are r²SCAN's own gap and band edges above.", "The level (+1/−1) takes more than one electron at once (negative U), and there the charge 0 lies 0.17 eV higher.", "At a charge of −1, it has 3 O at 2.22 to 2.39 Å, where Bi had 3 O at 2.08 to 2.23 Å. At a charge of +1, it has 5 O at 2.08 to 2.29 Å, where Bi had 3 O at 2.08 to 2.23 Å.", "At a charge of 0 the defect can capture an electron from the conduction-band bottom, which frees 2.69 eV. The atoms then move, by 4.3 amu^½ Å in mass-weighted distance, and give 0.83 eV to phonons, so the emission peaks at 1.85 eV. Of that relaxation, 0.28 eV is the correction for the cell's size, mostly for the ions' polarisation beyond it. The motion and its forces are only those within the cell. By the forces that set off that motion, the phonons' mean energy is 49 meV, and so the Huang–Rhys factor is 17. That makes the band 0.47 eV wide at half its height in the cold, and 0.55 eV at 300 K. The two states' parabolas cross 1.0 eV up, which is the classical barrier to capture without light. Any error in HSE06's gap passes into these energies. This capture is at the level (0/−1), 0.84 eV above the valence-band top and 2.69 eV below the conduction-band bottom. That isn't among the levels above, since the state at a charge of 0 misses being stable by 0.17 eV where it comes nearest. In that state, with one unpaired electron and 55% of the atoms' spin on one Pb and two O, it has 5 O at 2.15 to 2.56 Å, where Bi had 5 O at 2.08 to 2.63 Å. Stiff modes rule the phonons' mean energy, so the Huang–Rhys factor is a lower bound. In our tests in GaN, this method's emission peaks were 0.15 to 0.9 eV too low.", "O₂ is taken as no richer than at 1000 K and 1 bar, and all else is at 0 K. With the Fermi level less than 0.02 eV above the valence-band top, or less than 1.53 eV below the conduction-band bottom, its energy is below zero, so it would form until it had pushed the Fermi level back.", "The remaining notes are on the crystal's structure and ground state.", "The ground state's band edges weren't searched for again with spin–orbit coupling, so its gap with that may be too wide.", "Without spin–orbit coupling, a wide gap in r²SCAN of an oxide of Bi is typically within about 10% of the measured edge of absorption."]}, "run_times": {"this_property": ["Our DFT code, r²SCAN single point (33 atoms, 5×5×5 k-mesh): 18 s on 16 vCPUs (AMD EPYC).", "Our DFT code, r²SCAN single point, 5 runs (66 atoms, 1 k-point): from 48 s (charged cell) to 1.9 min on 4 vCPUs (Intel Xeon), summing to 6.0 min.", "Our DFT code, HSE06 single point with band energies (33 atoms, 3×3×3 k-mesh, bands at 2 k-points): 2.4 min on 16 vCPUs (AMD EPYC).", "Our DFT code, r²SCAN single point with band energies, 2 runs (33 atoms, 32 k-points): 29 s (bands at 4 k-points) and 64 s (bands at 12 k-points) on 4 vCPUs.", "Our DFT code, r²SCAN DFPT Γ-point phonons, permittivity and Born charges with their ground state (33 atoms, 3×3×3 k-mesh, further k-points of its own for the field's response): 3.2 min on 16 vCPUs (AMD EPYC).", "pydefect, finite-size charge corrections, 20 runs: 2 to 5 s each on 4 vCPUs, summing to 65 s.", "Its runs, timed or not, include those on the perfect crystal, and any on an element, but not those behind its hull of competing phases."]}}